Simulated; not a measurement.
{"formula": "Ag6Zn3F14", "space_group": "P3", "property": "relaxed structure and formation energy", "method": {"name": "r²SCAN", "program": "dft", "known_error": "On oxides and halides in our tests, it missed measured formation enthalpies by 0.07 eV per atom and volumes by 1% on average. Its competing phases and elements may have used any of our builds. Put on one zero, their energies agreed within 0.13 meV per atom in nine of ten, but about one magnetic run in fifty ended in another state."}, "notes": ["A learned potential took the relaxation's first steps, and DFT finished it. No distortion of lower symmetry was looked for, except any that an order of spins or orbitals brings, so the crystal may be unstable against one.", "The hull is built from a list of measured and predicted phases of these elements, in the same method. Most of those were relaxed by a learned potential and then loosely by DFT, which in a few left the potential's cell as it was.", "In our tests the cohesive energies of 22 transition metals missed by 0.4 eV per atom on average, and a compound carries its elements' errors in proportion.", "A label such as Ag1 counts that element's sites, in the structure's order.", "The formation energy is relative to fcc Ag, hcp Zn and F₂ molecules.", "Our list of phases has no other structure of this formula, so none was compared.", "r²SCAN can choose the wrong magnetic order, or give one to a crystal that really has none."], "caution": "Some of these results are doubtful; see the notes after them.", "structure": {"cell": {"a": 8.191, "c": 5.276}, "sites": [["Ag", "3d", 0.028, 0.4634, 0], ["Ag", "3d", 0.3033, 0.2124, 0.4472], ["Zn", "1a", 0, 0, 0.9923], ["Zn", "1b", "1/3", "2/3", 0.543], ["Zn", "1c", "2/3", "1/3", 0.7037], ["F", "1a", 0, 0, 0.6382], ["F", "1b", "1/3", "2/3", 0.1806], ["F", "3d", 0.0836, 0.2327, 0.1765], ["F", "3d", 0.1838, 0.7577, 0.6972], ["F", "3d", 0.4378, 0.2513, 0.9289], ["F", "3d", 0.5152, 0.1071, 0.4732]], "relaxed_in": "r²SCAN", "before_relaxation": {"source": "a calculated one from the Alexandria database", "space_group": "P3", "cell": {"a": 8.355, "c": 5.471}, "sites": [["Ag", "3d", 0.023, 0.4529, 0], ["Ag", "3d", 0.3014, 0.2208, 0.4583], ["Zn", "1a", 0, 0, 0.9923], ["Zn", "1b", "1/3", "2/3", 0.5325], ["Zn", "1c", "2/3", "1/3", 0.6869], ["F", "1a", 0, 0, 0.643], ["F", "1b", "1/3", "2/3", 0.176], ["F", "3d", 0.0817, 0.2318, 0.1698], ["F", "3d", 0.1892, 0.7626, 0.6851], ["F", "3d", 0.4417, 0.2607, 0.9138], ["F", "3d", 0.5118, 0.1088, 0.4613]]}}, "values": {"formation_energy_eV_per_atom": -1.697, "energy_above_hull_meV_per_atom": 74, "cohesive_energy_eV_per_atom": 3.17, "band_gap_eV": 0.36, "gap_is_direct": false, "least_direct_gap_eV": 0.37, "density_g_per_cm3": 6.01, "volume_Å3_per_atom": 13.33, "magnetic_order": "ferrimagnetic", "kind_of_order_is_decided_in_this_method": false, "net_moment_μB_per_formula_unit": 0.0, "dimensions_of_bonding": 3, "is_polar": true, "nearest_neighbours_Å": {"Zn–F": 1.87, "Ag–F": 2.3}, "neighbours": {"Ag1": "7 F at 2.30 to 2.68 Å [1 more F at 2.94 Å]", "Ag2": "8 F at 2.30 to 2.91 Å", "Zn1 and Zn2": "4 F at 1.87 to 1.93 Å [ZnF₄ tetrahedron, angles 97 to 120°]", "Zn3": "6 F (3 at 2.03 and 3 at 2.04 Å) [ZnF₆ octahedron]", "F1, F2, F3 and F4": "1 Zn at 1.87 to 1.93 Å and 3 Ag at 2.35 to 2.63 Å", "F5": "1 Zn at 2.03 Å and 4 Ag (2 at 2.30 to 2.31 and 2 at 2.72 to 2.91 Å)", "F6": "1 Zn at 2.04 Å and 3 Ag (2 at 2.30 and 1 at 2.68 Å)"}, "shortest_distances_of_other_pairs_Å": {"Ag–Zn": 2.95, "Ag–Ag": 3.47}, "lowest_mixture_of_other_formulas": [{"formula": "AgZnF3", "space_group": "R-3c", "share_of_atoms": 0.652, "formation_energy_eV_per_atom": -2.028, "structure_is_by_analogy": true}, {"formula": "AgF2", "space_group": "Pbca", "share_of_atoms": 0.196, "formation_energy_eV_per_atom": -1.328, "structure_is_from": "the Materials Project"}, {"formula": "Ag3F4", "space_group": "I-42d", "share_of_atoms": 0.152, "formation_energy_eV_per_atom": -1.241, "structure_is_by_analogy": true}], "energy_above_that_mixture_meV_per_atom": 74}, "notes_on_the_results": {"notes": ["Through its 7 F, Ag1 shares a face with 1 Ag, edges with 4 Ag and 2 Zn, and corners with 5 Ag and 3 Zn. Through its 8 F, Ag2 shares faces with 1 Ag and 1 Zn, edges with 4 Ag and 1 Zn, and corners with 7 Ag and 3 Zn. Through their 4 F, Zn1 and Zn2 each share edges with 3 Ag, and corners with 6 Ag. Through its 6 F, Zn3 shares faces with 3 Ag, edges with 3 Ag, and corners with 6 Ag.", "The magnetic order is undecided, since the lowest states are too close to rank with confidence.", "The band gap is indirect, from a point near k = (0.67, −0.33, 0.46) to A. Both edges of the gap belong to the spin of the negative moments. The least direct gap within one spin lies at a point near k = (0, 0, 0.36). Here k is in the reciprocal axes of the conventional cell.", "In r²SCAN, a gap as narrow as this crystal's is often half the real one, or less."]}, "run_times": {"relaxation_and_ground_state": ["The learned potential PET-MAD, first guess at the structure, which DFT may not use (23 atoms): 20 s on 4 vCPUs (AMD EPYC).", "r²SCAN single point, 2 runs (23 atoms): 16 s (72 k-points, light settings) and 36 s (36 k-points, spin-polarised) on 4 vCPUs (AMD EPYC).", "r²SCAN single point, 23 runs (spin-polarised): from 12 s (23 atoms, 72 k-points, light settings) to 57 s (46 atoms, 81 k-points) on 16 vCPUs, summing to 11 min.", "r²SCAN relaxation (23 atoms, 72 k-points, spin-polarised, 6 steps): 37 s on 16 vCPUs (AMD EPYC).", "r²SCAN single point with band energies, 2 runs (23 atoms, 162 k-points, spin-polarised): 35 s (bands at 18 k-points) and 54 s (bands at 76 k-points) on 16 vCPUs (AMD EPYC).", "Together these used 3.5 vCPU-hours."]}}